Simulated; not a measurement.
{"formula": "Mg17PtAl11", "space_group": "Cm", "property": "orbital make-up of the electronic states", "method": {"name": "r²SCAN, with Löwdin's projections of the states", "program": "our DFT code", "known_error": "In our tests on 61 crystals, our DFT code and VASP agreed within 0.05 eV on a centre and 1 point on a share nine times in ten, but another choice of orbitals often changes a share by 10 to 60% of itself, and typically moves a centre by 0.1 eV, or by 0.3 for an early metal's d and 0.7 for a metal's p."}, "notes": ["Our DFT code projects the states on free atoms' orbitals, made orthogonal by Löwdin's method, and our own script averages over energy, so counts and shares are approximate.", "A shell's centre is the mean energy of the middle 80% of its filled states, over all its element's atoms, and its marks are the means around their 10% and 90% points. Its count includes its share of the bonds, so a formally empty shell has one too.", "Energies are from the Fermi level, and states are counted down to −12 eV, or −17 for Al 3p. A shell may have gaps between its marks, so its centre is a mean and needn't be a level. Weight in a distant band can pull a mark far out, and the centre too.", "Densities of states are of both spins, and are converged to about 5%, except beside narrow peaks and in dips. Those at the Fermi level are averaged over about 0.1 eV, so beside a steep edge they take in its tail.", "These states are calculated without spin–orbit coupling, which would split Pt 5d."], "caution": "Some of these results are doubtful; see the notes after them.", "values": {"filled_shells": {"Pt 5d": {"electrons_per_atom": 9.3, "centre_eV": -3.9, "lower_mark_eV": -5.0, "upper_mark_eV": -2.3}, "Al 3p": {"electrons_per_atom": 3.1, "centre_eV": -3.21, "lower_mark_eV": -6.5, "upper_mark_eV": -0.8}}, "states_at_the_fermi_level_per_eV_per_atom": 0.34, "mean_states_per_eV_per_atom_in_ranges_from_the_fermi_level": {"−1.5 to 0 eV": 0.34, "−0.3 to 0 eV": 0.3, "0 to 0.3 eV": 0.34, "0 to 1.5 eV": 0.39}, "shares_at_the_fermi_level_percent": {"Al 3p": 36, "Pt 5d": 2, "the rest": 62}, "states_at_the_fermi_level_per_eV_per_atom_of_its_element": {"Pt 5d": 0.2, "Al 3p": 0.32}}, "structure": {"cell": {"a": 10.402, "b": 14.741, "c": 8.928, "beta": 125.07}, "sites": [["Mg", "2a", 0, 0, 0], ["Mg", "2a", -0.0007, 0, 0.6432], ["Mg", "2a", 0.3165, 0, 0.7053], ["Mg", "2a", 0.3493, 0, 0.3421], ["Mg", "2a", 0.6122, 0, 0.2802], ["Mg", "4b", 0.0164, 0.3015, 0.3121], ["Mg", "4b", 0.0458, 0.3606, 0.9981], ["Mg", "4b", 0.2007, 0.1994, 0.6811], ["Mg", "4b", 0.3291, 0.3313, 0.002], ["Mg", "4b", 0.3405, 0.345, 0.3865], ["Mg", "4b", 0.4433, 0.158, 0.5975], ["Pt", "2a", 0.8199, 0, 0.179], ["Al", "2a", 0.6408, 0, 0.8324], ["Al", "4b", 0.0848, 0.0905, 0.3583], ["Al", "4b", 0.1844, 0.1827, 0.1848], ["Al", "4b", 0.2258, 0.4083, 0.6317], ["Al", "4b", 0.2761, 0.0899, 0.9948], ["Al", "4b", 0.4982, 0.3179, 0.8111]], "relaxed_in": "r²SCAN", "starting_structure": "a calculated one from the Materials Project"}, "ground_state": {"method": "r²SCAN", "program": "our DFT code", "energy_above_hull_meV_per_atom": 16, "magnetic_order": "none"}, "notes_on_the_results": {"notes": ["Within 1.5 eV of the Fermi level the density of states, per eV and atom and averaged over about 0.1 eV, is highest (0.44) at +0.70 eV. Within 1.5 eV of the Fermi level it is lowest (0.26) at −0.25 eV.", "The rest of the states lies in shells that aren't named, such as most elements' outer s, or in no orbital, as between the atoms. At the Fermi level it is so large that the named shells are a poor description. Most metals' empty p shells aren't projected on, so their neighbours' counts and shares take in part of that weight."]}, "run_times": {"this_property": ["Our DFT code, r²SCAN single point with density of states (29 atoms, 5×5×5 k-mesh, 9×9×9 k-mesh for the density of states): 2.8 min on 16 vCPUs (AMD EPYC)."]}}